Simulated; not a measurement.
{"formula": "Sc2Mn2Zn15", "space_group": "R-3m", "property": "relaxed structure and formation energy", "method": {"name": "r²SCAN", "program": "dft", "known_error": "On magnetic metals in our tests, it missed measured formation enthalpies by 0.08 eV per atom and volumes by 2% on average. Its competing phases and elements may have used any of our builds. Put on one zero, their energies agreed within 0.13 meV per atom in nine of ten, but about one magnetic run in fifty ended in another state."}, "notes": ["A learned potential took the relaxation's first steps, and DFT finished it. No distortion of lower symmetry was looked for, except any that an order of spins or orbitals brings, so the crystal may be unstable against one.", "The hull is built from a list of measured and predicted phases of these elements, in the same method. Most of those were relaxed by a learned potential and then loosely by DFT, which in a few left the potential's cell as it was.", "In our tests the cohesive energies of 22 transition metals missed by 0.4 eV per atom on average, and a compound carries its elements' errors in proportion.", "The states at the Fermi level are averaged over about 0.1 eV.", "A label such as Zn1 counts that element's sites, in the structure's order.", "The formation energy is relative to hcp Sc (ferromagnetic in r²SCAN, unlike the real metal; the moments lower that metal by about 40 meV per Sc atom), antiferromagnetic δ-Mn (lower in r²SCAN than its usual form) and hcp Zn.", "Our list of phases has no other structure of this formula, so none was compared.", "r²SCAN can give a metal moments that are too large, or that the real one lacks, and can choose the wrong order."], "structure": {"cell": {"a": 8.76, "c": 12.883}, "sites": [["Sc", "6c", 0, 0, 0.3384], ["Mn", "6c", 0, 0, 0.098], ["Zn", "9d", 0.5, 0, 0.5], ["Zn", "18f", 0.2962, 0, 0], ["Zn", "18h", 0.1627, 0.8373, 0.4827]], "relaxed_in": "r²SCAN", "before_relaxation": {"source": "a calculated one from the Alexandria database", "space_group": "R-3m", "cell": {"a": 8.845, "c": 13.04}, "sites": [["Sc", "6c", 0, 0, 0.3306], ["Mn", "6c", 0, 0, 0.1], ["Zn", "9d", 0.5, 0, 0.5], ["Zn", "18f", 0.292, 0, 0], ["Zn", "18h", 0.1629, 0.8371, 0.48]]}}, "values": {"formation_energy_eV_per_atom": -0.191, "energy_above_hull_meV_per_atom": 25, "cohesive_energy_eV_per_atom": 2.12, "band_gap_eV": 0.0, "states_at_fermi_level_per_eV_per_atom": 0.36, "unenhanced_sommerfeld_coefficient_mJ_per_K2_per_mol_of_atoms": 0.85, "density_g_per_cm3": 6.87, "volume_Å3_per_atom": 15.02, "magnetic_order": "antiferromagnetic", "kind_of_order_is_decided_in_this_method": true, "net_moment_μB_per_formula_unit": 0.0, "dimensions_of_bonding": 3, "is_polar": false, "nearest_neighbours_Å": {"Zn–Zn": 2.51, "Mn–Mn": 2.53, "Sc–Zn": 3.09}, "neighbours": {"Sc": "18 Zn at 3.09 to 3.38 Å and 1 Mn at 3.10 Å", "Mn": "1 Mn at 2.53 Å, 12 Zn (3 at 2.68, 3 at 2.82 and 6 at 2.89 Å) and 1 Sc at 3.10 Å", "Zn1": "8 Zn (4 at 2.52 and 4 at 2.57 Å), 2 Mn at 2.68 Å and 2 Sc at 3.36 Å [icosahedron]", "Zn2": "8 Zn at 2.52 to 2.72 Å, 2 Mn at 2.89 Å and 2 Sc at 3.10 Å [distorted icosahedron]", "Zn3": "8 Zn at 2.51 to 2.72 Å, 1 Mn at 2.82 Å and 3 Sc (1 at 3.09, 1 at 3.27 and 1 at 3.38 Å)"}, "lowest_mixture_of_other_formulas": [{"formula": "Sc3Zn17", "space_group": "Im-3", "share_of_atoms": 0.495, "formation_energy_eV_per_atom": -0.263, "structure_is_from": "the Materials Project"}, {"formula": "Sc2Zn17", "space_group": "R-3m", "share_of_atoms": 0.294, "formation_energy_eV_per_atom": -0.212, "structure_is_by_analogy": true}, {"formula": "MnZn", "space_group": "Pm-3m", "share_of_atoms": 0.21, "formation_energy_eV_per_atom": -0.111, "structure_is_from": "the Materials Project"}], "energy_above_that_mixture_meV_per_atom": 25}, "run_times": {"relaxation_and_ground_state": ["The learned potential PET-OMat, first guess at the structure, which DFT may not use (19 atoms): 11 s on 4 vCPUs (AMD EPYC).", "r²SCAN single point (19 atoms, 32 k-points, spin-polarised): 29 s on 4 vCPUs (Intel Xeon).", "r²SCAN single point, 12 runs (spin-polarised): from 12 s (19 atoms, 196 k-points, light settings) to 2.1 min (38 atoms, 108 k-points, light settings) on 16 vCPUs, summing to 9.1 min.", "r²SCAN relaxation, 4 runs (spin-polarised): from 45 s (19 atoms, 175 k-points, 5 steps) to 2.3 min (19 atoms, 400 k-points, 6 steps) on 16 vCPUs (Intel Xeon), summing to 6.0 min.", "r²SCAN single point with band energies (38 atoms, 196 k-points, bands at 60 k-points, spin-polarised): 2.1 min on 16 vCPUs (Intel Xeon).", "Together these used 4.6 vCPU-hours."]}}